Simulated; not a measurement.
{"formula": "Y3Pd7Au2", "space_group": "R-3m", "property": "Mössbauer parameters", "of": {"nucleus": "197Au"}, "method": {"name": "r²SCAN", "program": "dft", "known_error": "Those of linear gold(I) were 11 to 38% too small, and those of square-planar gold(III) up to 1.9 mm/s off, most of all where the measured one is near zero."}, "notes": ["Spin–orbit coupling is left out, which can move the gradients at and beside Au. In our tests it moved some heavy elements' by next to nothing, and Bi's in Bi₂Se₃ by over half.", "The line was fitted to shifts from −1.47 to +2.45 mm/s, so one outside that range may be further off."], "values": {"sites": {"Au": {"isomer_shift_mm_per_s": null, "quadrupole_splitting_mm_per_s": -2.52, "Vzz_1e21_V_per_m2": -23.8, "asymmetry": 0, "Vzz_axis": "along c"}}}, "structure": {"cell": {"a": 5.39, "c": 26.64}, "sites": [["Y", "3a", 0, 0, 0], ["Y", "6c", 0, 0, 0.1387], ["Pd", "3b", 0, 0, 0.5], ["Pd", "18h", 0.1647, 0.8353, 0.2471], ["Au", "6c", 0, 0, 0.3337]], "relaxed_in": "r²SCAN", "starting_structure": "a guess, made by putting other elements into a known structure and scaling its cell"}, "ground_state": {"method": "r²SCAN", "program": "dft", "energy_above_hull_meV_per_atom": 164, "magnetic_order": "none"}, "notes_on_the_results": {"notes": ["The parameters are for atoms at rest. Velocities are for the γ ray of 77.3 keV. The splitting has the sign of eQVzz, for the ground level's tabulated quadrupole moment Q of +547 mb (Stone, IAEA, INDC(NDS)-0833, 2021).", "At Au the isomer shift comes out as +3.41 mm/s.", "By Löwdin's projections in the DFT code, Au's d orbitals hold 9.67 electrons, and dxy + dx²−y² − (dxz + dyz)/2 − dz² is +0.01, with z along the axis of Vzz. These counts move charge from anions to cations, so they compare only between sites with like neighbours, and to about 0.03 electron. A positive imbalance makes Vzz more positive, but uneven p orbitals, which aren't counted, often outweigh it.", "The isomer shift is against a source in Pt, from the density at the nucleus by a straight line that is fitted to the measured shifts of 12 sites. It misses those by nearly a fifth of their range, so the shift isn't given as a value."]}, "run_times": {"this_property": ["r²SCAN single point with electric field gradients (12 atoms, 864 k-points): 72 s on 4 vCPUs (Intel Xeon).", "r²SCAN single point with electric field gradients on a coarser k-mesh as a check (12 atoms, 500 k-points): 61 s on 4 vCPUs (Intel Xeon).", "r²SCAN single point (12 atoms, 500 k-points): 56 s on 4 vCPUs (Intel Xeon).", "Together these used 13 vCPU-minutes."]}}